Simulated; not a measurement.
{"material": "amorphous Zr₅₇Ba₃₃Ti₁₀ oxide", "nominal_atomic_percent": {"Ba": 12.36, "O": 62.55, "Ti": 3.75, "Zr": 21.35}, "how_its_cells_were_made": "The learned potential PET-MAD-S 1.6 cooled 6 melts of about 100 atoms (starting temperature 3900 to 4400 K) at 86 to 98 K/ps, with its pressure corrected to DFT's, to 45% of their starting temperature, and then to 300 K in a few ps. VASP, in r²SCAN+rVV10 without spin, then relaxed each glass's atoms and volume at 0 K. Springs kept the hot anions from pairing. So fast a quench leaves more disorder than a real glass has, and the composition may really crystallise or unmix.", "cell": "Number 4 of 6. One cell's values scatter about the glass's.", "atoms_in_the_cell": {"Ba": 12, "O": 62, "Ti": 4, "Zr": 21}, "structure": {"method": "A learned potential's quench, last relaxed in r²SCAN+rVV10 by our DFT code.", "cubic_cell_side_angstrom": 11.581, "positions_angstrom": {"Ba": [[1.11, 8.25, 2.01], [9.93, 4.52, 6.79], [9.9, 2.75, 10.21], [0.18, 7.46, 9.88], [4.94, 9.59, 4.8], [6.34, 3.3, 0.72], [3.99, 10.25, 8.42], [2.95, 3.4, 10.28], [0.86, 7.65, 5.97], [3.97, 1.83, 4.15], [0.88, 1.27, 1.72], [8.91, 9.63, 7.22]], "O": [[5.68, 1.04, 2.01], [2.98, 11.47, 2.87], [11.29, 0.36, 10.94], [8.32, 6.95, 10.99], [5.1, 4.07, 3.06], [9.88, 7.23, 6.33], [7.64, 2.61, 4.32], [8.84, 0.56, 6.24], [5.47, 2.37, 9.85], [7.56, 7.5, 8.52], [2.16, 8.32, 8.15], [2.29, 9.13, 4.35], [7.74, 9.67, 0.01], [11.24, 3.34, 2.37], [9.98, 5.38, 9.25], [7.91, 5.59, 5.22], [0.34, 11.23, 5.72], [9.67, 0.57, 3.6], [6.03, 7.6, 0.46], [5.25, 11.33, 10.91], [7.37, 8.2, 5.42], [2.73, 6.31, 10.18], [8.13, 7.67, 2.56], [0.33, 5.21, 5.49], [7.64, 2.21, 8.18], [6.23, 0.35, 4.72], [5.07, 9.77, 2.03], [10.07, 9.49, 9.52], [2.85, 4.28, 4.43], [4.96, 7.9, 7.08], [5.77, 3.18, 6.22], [5.27, 5.66, 5.48], [9.94, 5.74, 3.19], [1.85, 0.21, 8.71], [2.61, 0.45, 11.52], [2.87, 2.99, 1.7], [7.4, 4.4, 10.15], [7.5, 5.19, 7.74], [0.58, 3.95, 11.3], [1.27, 5.27, 2.45], [7.88, 10.42, 2.81], [10.29, 9.79, 1.09], [6.93, 10.12, 9.06], [1.5, 9.54, 10.94], [0.42, 10.71, 3.04], [2.96, 11.48, 5.78], [3.3, 6.92, 1.73], [4.38, 4.91, 0.36], [2.86, 2.73, 7.03], [11.36, 1.97, 7.16], [8.38, 2.05, 1.79], [10.44, 8.64, 4.05], [9.58, 4.36, 0.83], [4.82, 8.0, 9.83], [4.63, 4.92, 8.27], [1.14, 1.92, 4.68], [10.94, 6.58, 0.76], [8.38, 0.64, 10.45], [7.63, 4.81, 2.54], [10.28, 3.12, 4.68], [2.56, 5.89, 6.94], [5.85, 0.36, 7.57]], "Ti": [[11.53, 4.78, 1.12], [1.79, 10.82, 4.34], [8.3, 5.86, 9.43], [1.37, 11.23, 10.45]], "Zr": [[3.7, 4.46, 6.34], [6.62, 6.8, 6.64], [4.32, 11.43, 1.15], [6.58, 0.56, 9.54], [9.23, 3.52, 2.9], [9.59, 10.63, 10.96], [10.03, 10.23, 2.98], [8.97, 6.24, 1.31], [3.53, 6.96, 8.38], [6.89, 9.0, 1.65], [6.52, 4.39, 4.39], [10.58, 1.2, 5.4], [4.17, 6.82, 11.57], [7.47, 0.8, 3.11], [3.34, 4.77, 2.29], [0.74, 3.95, 4.16], [6.98, 1.41, 6.32], [6.28, 3.7, 8.53], [1.63, 1.14, 6.88], [9.09, 7.14, 4.52], [6.81, 8.46, 10.14]]}}, "density": {"method": "The volume that VASP's r²SCAN+rVV10 gave after the learned potential's quench.", "known_error": "It was 4% from the measured density (root mean square) in 45 oxide glasses and dense films.", "g_per_cm3": 5.08}, "thermal_conductivity": {"method": "Calculated by the harmonic theory of Allen and Feldman, in r²SCAN+rVV10 without spin, by our plane-wave PAW DFT code. That relaxed the cell's atoms again at its volume, to 0.003 eV/Å, and found its force constants by perturbation theory, at 500 eV and Γ. They were interpolated to 4×4×4 wavevectors, with the long-ranged forces of the Born charges. A mode's diffusivity sums its couplings to the others by the heat flux, and we gave that sum's delta function a Gaussian's standard deviation of 1 meV, which is four spacings of the lower half of the modes. The modes have Bose–Einstein statistics, and the structure is frozen at every temperature. Anharmonicity, the long free paths of sound waves, any electrons' heat and a film's interfaces are left out.", "known_error": "It usually reads low, and it failed its check on films. For about 55 bulk oxide glasses at room temperature, it gave a median 0.8 of the measured value, and 0.65 to 1.1 for eight in ten. About a quarter of those were measured as diffusivities, which we multiplied by our own heat capacities. For 19 oxide and nitride films the median was 0.8 too, but that range was 0.5 to 1.6, and it predicted the changes between one laboratory's films no better than assuming none. In–Zn and In–Ga–Zn oxides read 0.45 to 0.75, and no oxide of Hf or Zr could be checked. Other temperatures are nearly unchecked, and the cold values can be much lower still, as Si₃N₄'s was at 100 K.", "at_300_k_w_per_m_k": 0.651, "along_x_y_and_z_at_300_k_w_per_m_k": [0.673, 0.612, 0.669], "by_temperature_w_per_m_k": {"100 K": 0.35, "150 K": 0.468, "200 K": 0.552, "250 K": 0.61, "300 K": 0.651, "400 K": 0.702, "500 K": 0.73, "600 K": 0.746}}, "dielectric_response": {"method": "Perturbation theory in r²SCAN+rVV10 by our DFT code, on a shifted 2×2×2 mesh, with the ions' part from the harmonic modes at Γ. One soft mode can dominate that part in a cell.", "known_error": "These weren't themselves checked against measurements. In 356 oxide cells both constants were a median 2% above those of a method in VASP, whose static constant erred by about 25% against measured oxides. That one was 1.6 to 1.8 times too high for five of nine films with much La or Zr, and only 0.4 to 0.6 of the four highest measured constants, those of Nb₂O₅, SrTa₂O₆, LaLuO₃ and a bismuth borate.", "electronic_dielectric_constant": 3.93, "static_dielectric_constant": 17.8, "mean_born_charges_e": {"Ba": 2.79, "O": -2.42, "Ti": 3.97, "Zr": 4.8}}, "run_times": ["r²SCAN+rVV10 relaxation, perturbation theory with a field and Allen–Feldman sums in our DFT code (99 atoms): 611 s on 16 vCPUs (AMD EPYC)."]}